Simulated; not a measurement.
{"formula": "CaGeS2", "space_group": "Pmc2_1", "property": "large polarons", "method": {"name": "r²SCAN, by Fröhlich's model and Feynman's solution of it, from the band masses, the Born charges and the vibrations at Γ", "program": "dft", "known_error": "In our tests on six simple semiconductors and halides, the electrons' coupling lay within 20% of the value that follows from measurements in five (listed by Devreese, arXiv:cond-mat/0004497) and was half of it in CuCl (whose measured phonon we took from memory), and holes, edges of d or f bands and compounds of Pb, Bi or Po weren't tested."}, "notes": ["Masses are in electron masses, at the polar phonons' energy from each band edge, and α is the Fröhlich coupling. The model leaves out short-range forces, which can trap a carrier whatever its α.", "Here k is in the reciprocal vectors of the cell that is given."], "caution": "Some of these results are doubtful; see the notes after them.", "structure": {"cell": {"a": 3.929, "b": 3.971, "c": 10.846}, "sites": [["Ca", "2a", 0, 0.1901, 0], ["Ge", "2b", 0.5, 0.3786, 0.2346], ["S", "2a", 0, 0.2402, 0.7252], ["S", "2b", 0.5, 0.3097, 0.4454]], "relaxed_in": "r²SCAN", "starting_structure": "a calculated one from the Open Quantum Materials Database"}, "values": {"electron_frohlich_coupling": 0.849, "electron_polaron_binding_meV": 26, "electron_polaron_mass_m_e": 0.34, "hole_frohlich_coupling": 1.29, "hole_polaron_binding_meV": 40, "hole_polaron_mass_m_e": 0.71, "mean_longitudinal_polar_phonon_meV": 30}, "ground_state": {"method": "r²SCAN", "program": "dft", "energy_above_hull_meV_per_atom": 87, "magnetic_order": "none"}, "notes_on_the_results": {"notes": ["ε∞ is 9.62 and ε₀ is 28.7, and 1/ε∞ − 1/ε₀, as a mean over directions, is 0.0679. The longitudinal polar modes that screen most lie between 21 and 44 meV.", "Electrons, at the zone-boundary point k = (0, 0.5, 0): the conductivity mass is 0.29, and α uses ⟨√m⟩² = 0.32. Summed over the polar modes, α is 0.85, and with a mean phonon of 30 meV the length √(ħ/2mω) is 20.0 Å. The polaron is bound by 25.8 meV, and its mass is 0.34.", "Holes, at the zone-boundary point k = (0, 0.5, 0): the conductivity mass is 0.53, and α uses ⟨√m⟩² = 0.74. Summed over the polar modes, α is 1.29, and with a mean phonon of 30 meV the length √(ħ/2mω) is 13.1 Å. The polaron is bound by 39.7 meV, and its mass is 0.71. With the band's anisotropy, the coupling adds to the polaron's mass, to first order, as α = 1.53 would in a round band. By direction and band, the masses run from about 0.26 to 1.4 or more, so one mass stands for them only roughly. Another valley at the zone-boundary point k = (0.5, 0, 0), 0.09 eV further from the gap, is left out.", "Each band within 0.12 eV of an edge is calculated out to 0.4 Å⁻¹ from it, and interpolated smoothly between the calculated directions. The conductivity mass is from the carriers' mean squared speed in those bands, by Boltzmann's weights. Their kT is set to two fifths of the phonons' energy, so that a parabolic band's current would be carried at that energy.", "For the coupling and the range of masses, a band is taken as a parabola in each direction, which understates α and the polaron's mass where it flattens further out. Where it doesn't reach the phonons' energy, the parabola is fitted where it comes nearest to that, and is rough. In the coupling, a split-off band counts by its Boltzmann factor at 300 K, or is left out if it's over 0.04 eV away and flat in some direction. A polaron's mass is the conductivity mass times the factor that Feynman's whole solution gives for the ellipsoid that best fits its band.", "With so narrow a calculated gap, ε∞ and a light band's mass can be far off, and the polarons' values with them.", "The remaining notes are on the crystal's structure and ground state.", "At its size, the gap in r²SCAN is typically 20 to 40% too narrow, by our tests, and can be under half the real one."]}, "run_times": {"this_property": ["r²SCAN DFPT Γ-point phonons, permittivity and Born charges with their ground state (8 atoms, 128 k-points, 1,000-point k-mesh for the density and further k-points of its own for the field's response): 48 s on 16 vCPUs (AMD EPYC).", "r²SCAN single point with band energies, 4 runs (8 atoms, 128 k-points): from 8 s (bands at 4 k-points) to 16 s (bands at 56 k-points) on 4 vCPUs (Intel Xeon), summing to 45 s.", "r²SCAN single point with band energies (8 atoms, 128 k-points, bands at 169 k-points): 33 s on 4 vCPUs (Intel Xeon).", "Together these used 18 vCPU-minutes."]}}